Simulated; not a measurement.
{"formula": "NbZnAl2", "space_group": "P4/mmm", "property": "Bader charges", "method": {"name": "r²SCAN, with Bader's analysis of the density", "program": "our DFT code", "known_error": "In our tests on over 100 crystals, our DFT code's and VASP's mean charges of an element differed by 0.01 e in the median, and by about 0.3 e at most, in perchlorates, where our DFT code's match a calculation with all the electrons."}, "notes": ["A Bader charge is not an oxidation state: in a salt it's usually smaller, and in an alloy it also counts how the atoms share the space.", "Our own script averages the atoms' charges, and gives any maximum of the density on a bond between two like atoms of a non-metal or metalloid to those atoms.", "Electrons between the atoms, as in an electride, count as an atom's unless the density has a maximum there."], "values": {"mean_charges_e": {"Nb": -0.17, "Zn": -0.72, "Al": 0.44}, "mean_basin_volumes_Å3": {"Nb": 19.1, "Zn": 16.4, "Al": 12.8}}, "structure": {"cell": {"a": 3.981, "c": 3.863}, "sites": [["Nb", "1a", 0, 0, 0], ["Zn", "1c", 0.5, 0.5, 0], ["Al", "2e", 0, 0.5, 0.5]], "relaxed_in": "r²SCAN", "starting_structure": "a calculated one, made by putting other elements into a structure from the Materials Project or the Crystallography Open Database and relaxing it with the learned potential PET-OMat"}, "ground_state": {"method": "r²SCAN", "program": "our DFT code", "energy_above_hull_meV_per_atom": 69, "magnetic_order": "none"}, "run_times": {"this_property": ["Our DFT code, r²SCAN single point with Bader charges (4 atoms, 3,528 k-points): 19 s on 4 vCPUs (AMD EPYC)."]}}